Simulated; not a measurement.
{"formula": "ScTeSe", "space_group": "Cmcm", "property": "relaxed structure and formation energy", "method": {"name": "r²SCAN+rVV10", "program": "dft", "known_error": "On compounds with a large volume per atom in our tests, it missed measured formation enthalpies by 0.06 eV per atom and volumes by 1.7% on average. Its competing phases and elements may have used any of our builds. Put on one zero, their energies agreed within 0.13 meV per atom in nine of ten, but about one magnetic run in fifty ended in another state."}, "notes": ["A learned potential took the relaxation's first steps, and DFT finished it. No distortion of lower symmetry was looked for, except any that an order of spins or orbitals brings, so the crystal may be unstable against one.", "The values with spin–orbit coupling rest on a further run, with no atom moved. All the others leave it out.", "The hull is built from a list of measured and predicted phases of these elements, in the same method. Most of those were relaxed by a learned potential and then loosely by DFT, which in a few left the potential's cell as it was.", "In our tests the cohesive energies of 22 transition metals missed by 0.4 eV per atom on average, and a compound carries its elements' errors in proportion.", "The states at the Fermi level are averaged over about 0.1 eV.", "The formation energy is relative to hcp Sc (ferromagnetic in r²SCAN+rVV10, unlike the real metal; the moments lower that metal by about 40 meV per Sc atom), trigonal Te and trigonal Se.", "Our list of phases has no other structure of this formula, so none was compared."], "structure": {"cell": {"a": 4.023, "b": 14.558, "c": 5.429}, "sites": [["Sc", "4c", 0, 0.1854, 0.25], ["Te", "4c", 0, 0.5355, 0.25], ["Se", "4c", 0, 0.81, 0.25]], "relaxed_in": "r²SCAN+rVV10", "before_relaxation": {"source": "a calculated one from the Alexandria database", "space_group": "Cmcm", "cell": {"a": 3.983, "b": 14.765, "c": 5.52}, "sites": [["Sc", "4c", 0, 0.185, 0.25], ["Te", "4c", 0, 0.533, 0.25], ["Se", "4c", 0, 0.8093, 0.25]]}}, "values": {"formation_energy_eV_per_atom": -1.431, "energy_above_hull_meV_per_atom": 68, "cohesive_energy_eV_per_atom": 4.57, "band_gap_eV": 0.0, "states_at_fermi_level_per_eV_per_atom": 0.2, "unenhanced_sommerfeld_coefficient_mJ_per_K2_per_mol_of_atoms": 0.47, "density_g_per_cm3": 5.26, "volume_Å3_per_atom": 26.49, "magnetic_order": "none", "formation_energy_with_spin_orbit_eV_per_atom": -1.428, "band_gap_with_spin_orbit_eV": 0.0, "states_at_fermi_level_with_spin_orbit_per_eV_per_atom": 0.2, "dimensions_of_bonding": 3, "is_polar": false, "nearest_neighbours_Å": {"Sc–Se": 2.71, "Te–Te": 2.9}, "neighbours": {"Sc": "4 Se (2 at 2.71 and 2 at 2.72 Å) and 2 Te at 2.97 Å [ScSe₄Te₂ octahedron, angles 85 to 96°]", "Te": "2 Te at 2.90 Å and 2 Sc at 2.97 Å", "Se": "4 Sc (2 at 2.71 and 2 at 2.72 Å)"}, "shortest_distances_of_other_pairs_Å": {"Sc–Sc": 3.87}, "lowest_mixture_of_other_formulas": [{"formula": "Sc2Se3", "space_group": "Fddd", "share_of_atoms": 0.556, "formation_energy_eV_per_atom": -1.976, "structure_is_from": "the Materials Project"}, {"formula": "Sc2Te3", "space_group": "Fddd", "share_of_atoms": 0.278, "formation_energy_eV_per_atom": -1.442, "structure_is_from": "the Materials Project"}, {"formula": "Te", "share_of_atoms": 0.167}], "energy_above_that_mixture_meV_per_atom": 68}, "notes_on_the_results": {"notes": ["Through its 2 Te and 4 Se, Sc shares edges with 6 Sc, and corners with 2 Sc (Sc–Se–Sc 177°).", "No lower state came from starting with parallel spins.", "Its electrons could fill whole bands, but these overlap the next by at least 0.99 eV."]}, "run_times": {"relaxation_and_ground_state": ["The learned potential PET-MAD, first guess at the structure, which DFT may not use (6 atoms): 13 s on 4 vCPUs (Intel Xeon).", "r²SCAN+rVV10 single point, 5 runs (6 atoms): from 6 s (216 k-points, spin-polarised, light settings) to 27 s (576 k-points) on 4 vCPUs, summing to 66 s.", "r²SCAN+rVV10 relaxation, 2 runs (6 atoms, 6 steps): 42 s (216 k-points) and 70 s (576 k-points) on 4 vCPUs.", "r²SCAN+rVV10 single point with band energies (6 atoms, 320 k-points, bands at 235 k-points): 41 s on 4 vCPUs (AMD EPYC 7R43).", "r²SCAN+rVV10 single point with density of states (6 atoms, 144 k-points, 1,152-point k-mesh for the density of states): 11 s on 4 vCPUs (AMD EPYC 9R45).", "r²SCAN+rVV10+SOC single point with density of states (6 atoms, 144 k-points, 1,152-point k-mesh for the density of states): 3 s on one H100 GPU.", "Together these used 16 vCPU-minutes and 3 s of an H100."]}}